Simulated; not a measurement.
{"formula": "K2ZrF6", "space_group": "C2/c", "property": "Bader charges", "method": {"name": "r²SCAN, with Bader's analysis of the density", "program": "our DFT code", "known_error": "In our tests on over 100 crystals, our DFT code's and VASP's mean charges of an element differed by 0.01 e in the median, and by about 0.3 e at most, in perchlorates, where our DFT code's match a calculation with all the electrons."}, "notes": ["A Bader charge is not an oxidation state: in a salt it's usually smaller, and in an alloy it also counts how the atoms share the space.", "Our own script averages the atoms' charges, and gives any maximum of the density on a bond between two like atoms of a non-metal or metalloid to those atoms.", "The remaining notes are on the crystal's structure and ground state.", "The gap of a halide in r²SCAN is typically 25 to 35% too narrow, by our tests."], "structure": {"cell": {"a": 6.554, "b": 11.377, "c": 6.937, "beta": 90.96}, "sites": [["K", "8f", 0.0235, 0.157, 0.0031], ["Zr", "4e", 0, 0.4529, 0.25], ["F", "8f", 0.039, 0.4004, 0.9546], ["F", "8f", 0.1909, 0.307, 0.2796], ["F", "8f", 0.209, 0.015, 0.2851]], "relaxed_in": "r²SCAN", "starting_structure": "a measured one from the Crystallography Open Database"}, "values": {"mean_charges_e": {"K": 0.9, "Zr": 2.88, "F": -0.78}, "mean_basin_volumes_Å3": {"K": 18.1, "Zr": 9.3, "F": 14.0}}, "ground_state": {"method": "r²SCAN", "program": "our DFT code", "energy_above_hull_meV_per_atom": 0, "magnetic_order": "none"}, "run_times": {"this_property": ["Our DFT code, r²SCAN single point with Bader charges (18 atoms, 144 k-points): 9 s on 16 vCPUs (AMD EPYC)."]}}